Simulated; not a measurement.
{"formula": "Fe3Rh4Zn", "space_group": "Pmmm", "property": "magnetic moments under pressure", "method": {"name": "r²SCAN, from cells of slightly less and more volume with the shape and atoms relaxed, at 0 K", "program": "dft", "known_error": "In our tests of r²SCAN on three strongly magnetic metals, the net moment's fall with pressure was within 12% of the measured one in two of them, but three times too small in YFe₂, and in 29 crystals whose d ln m/d ln V was 1 or more, another meta-GGA found no magnetic order in half, and typically differed by a factor of two in the rest."}, "notes": ["The remaining notes are on the crystal's structure and ground state.", "r²SCAN puts the magnetic metals Cr, Fe and Co too low in energy beside many of their compounds, so one that has been made can seem unstable, most of all where that element is among its competing phases.", "r²SCAN can give a metal moments that are too large, or that the real one lacks, and can choose the wrong order."], "caution": "The crystal's structure or ground state is in some doubt; see the notes after the results.", "structure": {"cell": {"a": 2.994, "b": 4.237, "c": 8.444}, "sites": [["Fe", "1a", 0, 0, 0], ["Fe", "2r", 0, 0.5, 0.2536], ["Rh", "1f", 0.5, 0.5, 0], ["Rh", "1h", 0.5, 0.5, 0.5], ["Rh", "2s", 0.5, 0, 0.2441], ["Zn", "1c", 0, 0, 0.5]], "relaxed_in": "r²SCAN", "starting_structure": "a calculated one from the Alexandria database"}, "values": {"log_moment_slope_with_log_volume": 0.27, "hydrostatic_bulk_modulus_GPa": 211}, "ground_state": {"method": "r²SCAN", "program": "dft", "energy_above_hull_meV_per_atom": 17, "magnetic_order": "ferromagnetic"}, "notes_on_the_results": {"notes": ["With 2% less and more volume (steps of 0.02 in ln V), and the shape and atoms relaxed, in the same magnetic order, the pressure changes by +4.42 and −4.02 GPa, which is a bulk modulus of 211 GPa. Each 1% of volume changes a by 0.32%, b by 0.34% and c by 0.33%.", "The integral of the spin density's size, which is 1.85 μB per atom, changes by −0.54% when squeezed and by +0.54% when stretched, so d ln m/d ln V is 0.27. The net moment changes by −0.039 and +0.037 μB per formula unit.", "The remaining notes are on the crystal's structure and ground state.", "The crystal lies 17 meV per atom above another structure of this formula, one built by analogy with a form of Sc₃Rh₄Zn, in space group R-3m.", "The ground state leaves out spin–orbit coupling, which is strong on Rh, and can change or remove the moments, and with them the order and any gap."]}, "run_times": {"this_property": ["r²SCAN relaxation in a fixed cell, 8 runs (8 atoms, 840 k-points, spin-polarised): from 11 s (1 step) to 43 s (3 steps) on 16 vCPUs, summing to 3.9 min."]}}